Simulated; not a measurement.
{"material": "amorphous SiO₂/largely crystalline HfO₂ with an oxide layer of 75% Li and 25% W", "family": "dipole layers between amorphous silica and largely crystalline hafnia", "design": {"dopant": "Li", "codopant": "W", "share": 25}, "added_cations_1e14_per_cm2": {"Li": 5.44, "W": 1.81}, "method": "Learned potentials made this structure. NEP89 quenched the two films, and PET-MAD relaxed them, and then, with every mass set to 25 u, melted the middle of the stack at 5000 K, held it at 3200 K for 4.5 ps, cooled it to 1400 K in 9 ps and then to 100 K, and relaxed it. r²SCAN at 500 eV (PAW, Γ point, dipole correction) then relaxed it for up to 12 steps, towards 0.12 eV/Å. Atoms tagged 0 stayed where the potentials put them, and those tagged 2 moved as one body. The undoped stacks' and crystalline oxides' values were calculated beforehand in the DFT code, with the same PAW files. A threshold shift is the vacuum step of a blank, which is the same stack with a layer of HfO₂, less this stack's.", "check_against_measurements": "This method missed its check: for six elements, differences between mean shifts were 0.32 V off, where 0.25 was allowed and predicting no change gives 0.44. That supports a large change's direction, and not its size. The other quantities are unchecked. No measured shift was compared for Li. No measured shift was compared for W.", "limits": "There is no silicon channel, gate metal or fixed charge, and the layer was put at the interface by hand. The potentials have no explicit long-range electrostatics. PET-MAD's energies favour large dipoles more than r²SCAN's do, so it probably exaggerates differences between layers. The slab's free faces can set its gap. The melt's height is fixed by an assumed volume for each oxide, which the added thickness mostly repeats.", "note": "This is one small glass. Its step scatters from glass to glass by 0.6 to 1.2 V, depending on the layer, so only the mean of many is a prediction. A state's shares are as the DFT code divides it among the atoms, and another division would give other shares.", "zero_of_the_shifts": "The blank only adds HfO₂ to HfO₂, which should shift nothing, yet its vacuum step lies 0.26 ± 0.05 V from that of the stack with no layer, for an unknown cause. So the zero of these shifts is unsure by about that much, and those from the blank were mostly more negative than the measured ones.", "threshold_shift_of_all_cells_V": {"mean": -0.741, "standard_error": 0.079, "cells": 127, "mean_from_the_stack_with_no_layer": -0.474}, "r2SCAN": {"vacuum_step_hafnia_less_silica_eV": -1.078, "slab_gap_eV": 3.47, "highest_filled_state_shares": {"Si": 0.0, "O": 0.95, "Hf": 0.05, "Li": 0.0, "W": 0.0}, "lowest_empty_state_shares": {"Si": 0.01, "O": 0.38, "Hf": 0.05, "Li": 0.01, "W": 0.55}, "threshold_shift_V": 0.117, "largest_force_left_eV_per_angstrom": 0.102, "dopants": {"Li": {"effective_coordination_number": 3.58, "oxygen_bond_angstrom": 2.012, "share_of_its_oxygens_on_Si": 0.4, "share_of_its_oxygens_on_Hf": 0.7}, "W": {"effective_coordination_number": 4.39, "oxygen_bond_angstrom": 1.829, "share_of_its_oxygens_on_Si": 0.2, "share_of_its_oxygens_on_Hf": 0.6}}, "Si_O_Si_bridges": 42, "oxygens_on_one_Si": 12, "O_O_bonds": 0}, "structure_from_the_learned_potentials": {"cell_angstrom": [10.5, 10.5, 28.0], "elements": "Si O Si O O Si Si O Si O O O O Si O Si O O O O Si O Si O O Si Si Si O O O O Si O O Si O O O Si O O O Si O Si O O O O O O O Si Si O O O O O O O Si Si Si O Si O O Si O O Hf Hf Hf Hf Hf O O O Hf Hf O Hf Hf O O O O O O Hf O O O O O O Hf Hf O Hf O O O O O O Hf O O O Hf O Hf O Hf Hf O O O O O Hf O Hf O O O O O Hf Hf O Hf Hf O O O O O O O O O O Li O Li W O O O O W Li Li O Li Li O", "tags": "11110010100100000000010111100001010100101010001010110011000111111111001122212222211122112112121211111212111212122212112122121212122112212111212211111111111111111", "positions_angstrom": [[7.238, 4.774, 9.058], [4.214, 3.483, 11.693], [0.551, 1.727, 12.016], [1.861, 4.259, 15.018], [0.617, 8.298, 5.681], [5.634, 7.336, 8.362], [5.822, 3.495, 11.531], [6.863, 6.361, 8.811], [9.532, 9.838, 10.732], [8.092, 10.269, 7.757], [0.619, 5.64, 5.817], [4.852, 7.768, 9.708], [3.835, 1.949, 5.191], [0.667, 4.243, 6.647], [4.625, 6.351, 7.536], [8.202, 0.136, 6.163], [4.425, 3.103, 7.432], [7.179, 9.641, 5.351], [0.771, 4.534, 8.245], [8.822, 2.155, 8.392], [4.677, 1.736, 8.271], [6.369, 4.679, 12.478], [8.435, 2.931, 7.025], [2.349, 8.738, 9.553], [7.173, 7.037, 12.93], [3.31, 7.643, 10.294], [3.152, 2.651, 10.796], [1.352, 7.004, 6.277], [7.817, 1.752, 6.04], [5.42, 7.312, 5.189], [9.778, 3.491, 6.325], [1.072, 9.775, 16.838], [3.579, 0.453, 5.834], [0.29, 1.538, 13.632], [2.006, 3.444, 6.214], [0.575, 4.258, 16.026], [9.753, 10.49, 5.682], [1.272, 7.04, 7.91], [8.807, 9.397, 17.892], [5.799, 8.831, 5.756], [2.156, 1.879, 11.809], [2.869, 7.014, 5.728], [2.26, 3.637, 9.941], [7.788, 0.97, 8.806], [6.238, 1.427, 8.595], [0.658, 9.84, 6.179], [10.195, 8.687, 9.743], [2.009, 0.063, 5.624], [0.405, 5.387, 10.711], [0.725, 9.852, 7.788], [8.262, 0.245, 10.187], [5.922, 9.8, 12.82], [3.978, 0.544, 7.412], [3.627, 3.347, 6.036], [9.635, 4.508, 11.191], [0.175, 0.405, 11.167], [5.976, 8.555, 7.349], [4.214, 4.76, 5.438], [7.401, 4.099, 7.548], [8.975, 5.066, 12.563], [9.098, 9.021, 12.035], [3.958, 1.73, 9.734], [7.569, 5.493, 13.277], [1.553, 5.034, 9.615], [6.306, 0.885, 13.194], [6.147, 3.942, 9.974], [0.978, 8.544, 8.744], [8.58, 4.639, 9.957], [4.566, 9.791, 5.273], [4.319, 6.324, 5.933], [9.574, 3.897, 15.651], [2.71, 6.162, 9.871], [6.822, 4.462, 21.279], [9.41, 2.709, 22.377], [4.159, 9.712, 22.37], [3.309, 3.6, 16.677], [9.412, 9.709, 22.375], [8.263, 0.963, 22.803], [5.413, 6.21, 20.794], [2.691, 6.211, 20.99], [1.576, 4.462, 21.281], [5.306, 6.051, 18.649], [1.246, 3.046, 17.005], [0.246, 2.736, 18.765], [9.409, 6.208, 22.377], [5.453, 4.465, 22.754], [6.653, 4.583, 19.002], [6.585, 0.803, 19.079], [0.203, 7.964, 22.743], [3.674, 10.251, 17.831], [6.349, 6.264, 16.916], [1.576, 7.963, 21.274], [0.863, 9.442, 14.149], [8.261, 4.462, 22.805], [7.464, 5.14, 14.845], [0.202, 4.458, 22.751], [9.67, 0.805, 15.913], [4.508, 2.16, 17.101], [5.316, 9.611, 18.736], [2.746, 8.55, 17.109], [7.387, 2.664, 16.876], [6.825, 7.957, 21.275], [9.374, 1.219, 18.659], [2.689, 2.714, 20.994], [9.381, 4.196, 18.379], [0.722, 5.642, 16.836], [5.256, 1.3, 14.345], [0.164, 2.704, 20.795], [7.846, 0.838, 17.441], [7.943, 6.208, 20.983], [6.598, 7.984, 19.044], [5.41, 2.72, 20.794], [6.826, 0.962, 21.276], [2.688, 9.713, 20.982], [0.099, 9.915, 18.656], [5.452, 0.964, 22.742], [4.371, 0.511, 15.92], [7.708, 8.966, 13.404], [8.263, 7.955, 22.803], [1.335, 0.97, 19.174], [7.938, 2.714, 20.989], [3.012, 7.966, 22.8], [4.264, 4.508, 15.173], [4.159, 2.714, 22.38], [1.051, 7.98, 18.863], [1.573, 0.962, 21.276], [3.69, 9.183, 15.448], [3.012, 0.96, 22.801], [6.258, 9.944, 16.891], [0.161, 9.713, 20.79], [5.453, 7.962, 22.746], [7.623, 7.965, 17.075], [7.939, 4.584, 16.92], [3.012, 4.465, 22.811], [4.161, 6.213, 22.379], [0.051, 6.013, 18.631], [5.412, 9.708, 20.787], [8.069, 8.407, 15.237], [7.805, 0.625, 13.766], [8.848, 6.528, 17.626], [0.168, 6.207, 20.796], [2.72, 6.829, 16.006], [0.203, 0.957, 22.749], [7.935, 9.709, 20.993], [1.286, 4.483, 19.254], [3.898, 4.821, 18.057], [5.307, 6.853, 12.2], [4.114, 7.825, 18.419], [4.23, 8.754, 13.418], [3.06, 5.905, 14.531], [3.404, 7.962, 11.84], [10.149, 2.986, 11.507], [2.417, 1.128, 15.405], [6.356, 2.022, 11.992], [0.766, 0.369, 15.13], [1.599, 8.032, 12.704], [5.684, 2.768, 18.771], [1.857, 6.272, 13.319], [5.717, 5.755, 15.191], [8.985, 2.14, 14.576], [4.529, 6.745, 13.931]]}, "structure_after_r2SCAN": {"cell_angstrom": [10.5, 10.5, 28.0], "elements": "Si O Si O O Si Si O Si O O O O Si O Si O O O O Si O Si O O Si Si Si O O O O Si O O Si O O O Si O O O Si O Si O O O O O O O Si Si O O O O O O O Si Si Si O Si O O Si O O Hf Hf Hf Hf Hf O O O Hf Hf O Hf Hf O O O O O O Hf O O O O O O Hf Hf O Hf O O O O O O Hf O O O Hf O Hf O Hf Hf O O O O O Hf O Hf O O O O O Hf Hf O Hf Hf O O O O O O O O O O Li O Li W O O O O W Li Li O Li Li O", "tags": "11110010100100000000010111100001010100101010001010110011000111111111001122212222211122112112121211111212111212122212112122121212122112212111212211111111111111111", "positions_angstrom": [[7.227, 4.78, 9.038], [4.248, 3.494, 11.689], [0.549, 1.762, 11.879], [1.811, 4.25, 14.737], [0.617, 8.298, 5.681], [5.634, 7.336, 8.362], [5.846, 3.475, 11.45], [6.863, 6.361, 8.811], [9.587, 9.848, 10.671], [8.092, 10.269, 7.757], [0.619, 5.64, 5.817], [4.886, 7.772, 9.732], [3.835, 1.949, 5.191], [0.667, 4.243, 6.647], [4.625, 6.351, 7.536], [8.202, 0.136, 6.163], [4.425, 3.103, 7.432], [7.179, 9.641, 5.351], [0.771, 4.534, 8.245], [8.822, 2.155, 8.392], [4.677, 1.736, 8.271], [6.487, 4.596, 12.395], [8.435, 2.931, 7.025], [2.421, 8.799, 9.416], [7.21, 7.044, 12.7], [3.309, 7.723, 10.252], [3.174, 2.702, 10.771], [1.352, 7.004, 6.277], [7.817, 1.752, 6.04], [5.42, 7.312, 5.189], [9.778, 3.491, 6.325], [1.044, 9.746, 16.6], [3.579, 0.453, 5.834], [0.218, 1.529, 13.47], [2.006, 3.444, 6.214], [0.531, 4.25, 15.749], [9.753, 10.49, 5.682], [1.272, 7.04, 7.91], [8.758, 9.379, 17.671], [5.799, 8.831, 5.756], [2.152, 1.944, 11.76], [2.869, 7.014, 5.728], [2.342, 3.728, 9.907], [7.788, 0.97, 8.806], [6.238, 1.427, 8.595], [0.658, 9.84, 6.179], [10.236, 8.657, 9.725], [2.009, 0.063, 5.624], [0.411, 5.45, 10.636], [0.725, 9.852, 7.788], [8.269, 0.21, 10.171], [5.948, 9.751, 12.59], [3.978, 0.544, 7.412], [3.627, 3.347, 6.036], [9.665, 4.55, 11.114], [0.224, 0.452, 10.993], [5.976, 8.555, 7.349], [4.214, 4.76, 5.438], [7.401, 4.099, 7.548], [9.061, 5.118, 12.501], [9.241, 9.047, 12.008], [3.954, 1.745, 9.726], [7.618, 5.524, 13.135], [1.583, 5.094, 9.58], [6.293, 0.834, 12.984], [6.111, 3.951, 9.898], [1.006, 8.545, 8.717], [8.567, 4.655, 9.927], [4.566, 9.791, 5.273], [4.319, 6.324, 5.933], [9.525, 3.861, 15.428], [2.72, 6.238, 9.851], [6.762, 4.455, 21.011], [9.349, 2.702, 22.109], [4.098, 9.704, 22.102], [3.246, 3.585, 16.407], [9.351, 9.701, 22.107], [8.202, 0.955, 22.535], [5.352, 6.203, 20.526], [2.631, 6.204, 20.722], [1.515, 4.455, 21.013], [5.225, 6.038, 18.389], [1.192, 3.041, 16.738], [0.188, 2.722, 18.498], [9.348, 6.2, 22.108], [5.393, 4.458, 22.486], [6.596, 4.566, 18.724], [6.522, 0.795, 18.826], [0.142, 7.957, 22.475], [3.608, 10.223, 17.577], [6.274, 6.275, 16.687], [1.515, 7.955, 21.005], [0.864, 9.428, 13.953], [8.201, 4.455, 22.537], [7.479, 5.236, 14.708], [0.142, 4.45, 22.483], [9.64, 0.781, 15.734], [4.448, 2.16, 16.866], [5.254, 9.606, 18.476], [2.707, 8.505, 16.829], [7.345, 2.644, 16.636], [6.764, 7.95, 21.007], [9.316, 1.205, 18.433], [2.628, 2.707, 20.725], [9.335, 4.192, 18.155], [0.67, 5.63, 16.573], [5.206, 1.248, 14.097], [0.104, 2.697, 20.527], [7.802, 0.821, 17.201], [7.883, 6.201, 20.715], [6.536, 7.985, 18.801], [5.349, 2.713, 20.526], [6.765, 0.955, 21.007], [2.628, 9.705, 20.714], [0.049, 9.908, 18.403], [5.391, 0.956, 22.474], [4.331, 0.505, 15.7], [7.737, 8.967, 13.234], [8.202, 7.948, 22.535], [1.287, 0.965, 18.903], [7.877, 2.706, 20.72], [2.952, 7.958, 22.532], [4.238, 4.475, 14.921], [4.099, 2.706, 22.112], [1.014, 7.966, 18.617], [1.512, 0.954, 21.008], [3.685, 9.171, 15.208], [2.952, 0.953, 22.533], [6.199, 9.947, 16.64], [0.1, 9.706, 20.522], [5.392, 7.955, 22.478], [7.578, 7.939, 16.874], [7.88, 4.574, 16.732], [2.951, 4.458, 22.542], [4.1, 6.205, 22.111], [0.02, 5.999, 18.37], [5.351, 9.7, 20.519], [8.05, 8.395, 15.046], [7.776, 0.609, 13.609], [8.8, 6.513, 17.414], [0.107, 6.2, 20.528], [2.624, 6.847, 15.628], [0.142, 0.95, 22.481], [7.874, 9.702, 20.725], [1.244, 4.462, 18.986], [3.82, 4.824, 17.78], [5.39, 7.09, 11.972], [4.066, 7.802, 18.138], [4.182, 8.819, 13.302], [3.059, 5.856, 14.215], [3.326, 8.136, 11.768], [10.159, 3.017, 11.368], [2.382, 1.134, 15.18], [6.369, 1.969, 11.788], [0.737, 0.354, 14.932], [1.532, 8.051, 12.594], [5.644, 2.736, 18.502], [1.903, 6.191, 12.955], [5.683, 5.741, 14.956], [8.952, 2.11, 14.399], [4.542, 6.714, 13.667]]}, "run_times": ["melt and quench of 2 cells with the learned potential PET-MAD, 64 runs (161 atoms): 2,930 to 5,419 s each on 4 vCPUs (AMD EPYC, Intel Xeon).", "r²SCAN relaxation, 127 runs (161 atoms): 95 to 744 s each on 16 vCPUs (AMD EPYC, Intel Xeon).", "HSE06 single point, 4 runs (161 atoms): 447 to 603 s each on 16 vCPUs (AMD EPYC, Intel Xeon)."]}